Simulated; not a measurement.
{"series": "The resistance of grain boundaries in TaN (WC type): twins by 180° on planes through [1-210]", "what_changes": "twice the plane's angle to (0001). A member keeps its usual name, which may be another description of the same boundary.", "about": "These values are gathered from the members' own records, and the series may have further members that aren't given here. A pair of members is compared in the methods that have both. The methods disagree on it if two put it in opposite orders, each by more than any stated margin, and it's otherwise too close to tell if one is within that margin. Signs are counted likewise. A percentage is null where the mean size is within the margin. Agreement between methods doesn't show that they're right.", "quantities": [{"quantity": "the specific resistance at 300 K, in fΩ m²", "methods_and_checks": [{"for": ["(10-16) twin boundary, at 21°", "(10-15) twin boundary, at 26°", "(10-14) twin boundary, at 32°", "(20-25) twin boundary, at 49°", "(30-35) twin boundary, at 68°", "(30-34) twin boundary, at 81°", "(40-45) twin boundary, at 84°", "(50-54) twin boundary, at 110°", "(40-43) twin boundary, at 113°", "(50-53) twin boundary, at 124°", "(50-52) twin boundary, at 141°", "(40-41) twin boundary, at 155°", "(50-51) twin boundary, at 160°", "(60-61) twin boundary, at 163°"], "about": "Landauer transmission from plane-wave DFT, in r²SCAN, PBEsol and LAK (the meta-GGA of Lebeda, Aschebrock and Kümmel), across one flat, ordered boundary that r²SCAN relaxed from potentials' proposals. The resistance leaves out the perfect crystals' ballistic one. We found no usable measurement of the resistance of a boundary or fault in such a compound. On elemental metals' clean boundaries this method missed its lab check, as in earlier studies, since real polycrystals resisted up to several times as much."}, {"for": ["(10-13) twin boundary, at 41°", "(10-12) twin boundary, at 59°", "(20-23) twin boundary, at 74°", "(10-11) twin boundary, at 97°", "(20-21) twin boundary, at 132°", "(30-31) twin boundary, at 147°"], "about": "Landauer transmission from plane-wave DFT, in r²SCAN, PBEsol, LAK (the meta-GGA of Lebeda, Aschebrock and Kümmel) and PBEsol+SOC (with spin–orbit coupling), across one flat, ordered boundary that r²SCAN relaxed from potentials' proposals. The resistance leaves out the perfect crystals' ballistic one. We found no usable measurement of the resistance of a boundary or fault in such a compound. On elemental metals' clean boundaries this method missed its lab check, as in earlier studies, since real polycrystals resisted up to several times as much."}, {"for": ["(30-32) twin boundary, at 119°"], "about": "Landauer transmission from plane-wave DFT, in r²SCAN, PBEsol and LDA, across one flat, ordered boundary that r²SCAN relaxed from potentials' proposals. The resistance leaves out the perfect crystals' ballistic one. We found no usable measurement of the resistance of a boundary or fault in such a compound. On elemental metals' clean boundaries this method missed its lab check, as in earlier studies, since real polycrystals resisted up to several times as much."}], "members": [{"member": "(10-16) twin boundary, at 21°", "note": "In r²SCAN, PBEsol and LAK: a crystal has few channels. In LAK: the program warned of cutoff below recommended. In the transmission's longer slab r²SCAN leaves a force of 0.11 eV/Å on a relaxed atom.", "r²SCAN": 245.0, "PBEsol": 148.0, "LAK": 384.0}, {"member": "(10-15) twin boundary, at 26°", "note": "In r²SCAN, PBEsol and LAK: a crystal has few channels. In the transmission's longer slab r²SCAN leaves a force of 0.11 eV/Å on a relaxed atom.", "r²SCAN": 76.8, "PBEsol": 53.9, "LAK": 108.0}, {"member": "(10-14) twin boundary, at 32°", "note": "Few or none of the search's random starts led straight to this form, so a lower one may well exist. In r²SCAN, PBEsol and LAK: a crystal has few channels. In LAK: a crystal's potential in the slab strays from its bulk's by over 0.15 eV somewhere, so the slab may be too short.", "r²SCAN": 292.0, "PBEsol": 230.0, "LAK": 348.0}, {"member": "(10-13) twin boundary, at 41°", "note": "In r²SCAN, PBEsol, LAK and PBEsol+SOC: a crystal has few channels. In PBEsol+SOC: a crystal's potential in the slab strays from its bulk's by over 0.15 eV somewhere, so the slab may be too short. In PBEsol+SOC: the program warned of cutoff below recommended.", "r²SCAN": 90.7, "PBEsol": 45.6, "LAK": 106.0, "PBEsol+SOC": 187.0}, {"member": "(20-25) twin boundary, at 49°", "note": "In r²SCAN, PBEsol and LAK: a crystal has few channels. ", "r²SCAN": 87.0, "PBEsol": 85.7, "LAK": 103.0}, {"member": "(10-12) twin boundary, at 59°", "note": "In r²SCAN, PBEsol, LAK and PBEsol+SOC: a crystal has few channels. In LAK and PBEsol+SOC: a crystal's potential in the slab strays from its bulk's by over 0.15 eV somewhere, so the slab may be too short. In PBEsol+SOC: the program warned of cutoff below recommended.", "r²SCAN": 148.0, "PBEsol": 195.0, "LAK": 137.0, "PBEsol+SOC": 384.0}, {"member": "(30-35) twin boundary, at 68°", "note": "Few or none of the search's random starts led straight to this form, so a lower one may well exist. In r²SCAN, PBEsol and LAK: a crystal has few channels. In the transmission's longer slab r²SCAN leaves a force of 0.12 eV/Å on a relaxed atom.", "r²SCAN": 117.0, "PBEsol": 78.7, "LAK": 138.0}, {"member": "(20-23) twin boundary, at 74°", "note": "Few or none of the search's random starts led straight to this form, so a lower one may well exist. In r²SCAN, PBEsol, LAK and PBEsol+SOC: a crystal has few channels. In PBEsol+SOC: a crystal's potential in the slab strays from its bulk's by over 0.15 eV somewhere, so the slab may be too short. In PBEsol+SOC: the program warned of cutoff below recommended. In the transmission's longer slab r²SCAN leaves a force of 0.13 eV/Å on a relaxed atom.", "r²SCAN": 98.0, "PBEsol": 125.0, "LAK": 86.6, "PBEsol+SOC": 258.0}, {"member": "(30-34) twin boundary, at 81°", "note": "Few or none of the search's random starts led straight to this form, so a lower one may well exist. In r²SCAN, PBEsol and LAK: a crystal has few channels. ", "r²SCAN": 117.0, "PBEsol": 106.0, "LAK": 152.0}, {"member": "(40-45) twin boundary, at 84°", "note": "Few or none of the search's random starts led straight to this form, so a lower one may well exist. In r²SCAN, PBEsol and LAK: a crystal has few channels. ", "r²SCAN": 67.4, "PBEsol": 56.4, "LAK": 85.0}, {"member": "(10-11) twin boundary, at 97°", "note": "In r²SCAN, PBEsol, LAK and PBEsol+SOC: a crystal has few channels. In PBEsol+SOC: the program warned of cutoff below recommended.", "r²SCAN": 59.9, "PBEsol": 35.2, "LAK": 74.3, "PBEsol+SOC": 118.0}, {"member": "(50-54) twin boundary, at 110°", "note": "Few or none of the search's random starts led straight to this form, so a lower one may well exist. In r²SCAN, PBEsol and LAK: a crystal has few channels. In r²SCAN: the program warned of cutoff below recommended. In the transmission's longer slab r²SCAN leaves a force of 0.10 eV/Å on a relaxed atom.", "r²SCAN": 82.9, "PBEsol": 46.5, "LAK": 129.0}, {"member": "(40-43) twin boundary, at 113°", "note": "Few or none of the search's random starts led straight to this form, so a lower one may well exist. In r²SCAN, PBEsol and LAK: a crystal has few channels. ", "r²SCAN": 96.8, "PBEsol": 70.3, "LAK": 128.0}, {"member": "(30-32) twin boundary, at 119°", "note": "Few or none of the search's random starts led straight to this form, so a lower one may well exist. In r²SCAN, PBEsol and LDA: a crystal has few channels. In PBEsol and LDA: the program warned of lost moment.", "r²SCAN": 120.0, "PBEsol": 93.9, "LDA": 87.7}, {"member": "(50-53) twin boundary, at 124°", "note": "Few or none of the search's random starts led straight to this form, so a lower one may well exist. In r²SCAN, PBEsol and LAK: a crystal has few channels. ", "r²SCAN": 108.0, "PBEsol": 78.1, "LAK": 116.0}, {"member": "(20-21) twin boundary, at 132°", "note": "Few or none of the search's random starts led straight to this form, so a lower one may well exist. In r²SCAN, PBEsol, LAK and PBEsol+SOC: a crystal has few channels. In PBEsol+SOC: the program warned of cutoff below recommended.", "r²SCAN": 85.0, "PBEsol": 52.6, "LAK": 105.0, "PBEsol+SOC": 121.0}, {"member": "(50-52) twin boundary, at 141°", "note": "Few or none of the search's random starts led straight to this form, so a lower one may well exist. In r²SCAN, PBEsol and LAK: a crystal has few channels. ", "r²SCAN": 167.0, "PBEsol": 109.0, "LAK": 173.0}, {"member": "(30-31) twin boundary, at 147°", "note": "In r²SCAN, PBEsol, LAK and PBEsol+SOC: a crystal has few channels. In PBEsol+SOC: the program warned of cutoff below recommended.", "r²SCAN": 75.9, "PBEsol": 99.0, "LAK": 91.4, "PBEsol+SOC": 192.0}, {"member": "(40-41) twin boundary, at 155°", "note": "Few or none of the search's random starts led straight to this form, so a lower one may well exist. In r²SCAN, PBEsol and LAK: a crystal has few channels. In the transmission's longer slab r²SCAN leaves a force of 0.10 eV/Å on a relaxed atom.", "r²SCAN": 67.1, "PBEsol": 65.1, "LAK": 97.8}, {"member": "(50-51) twin boundary, at 160°", "note": "Few or none of the search's random starts led straight to this form, so a lower one may well exist. In r²SCAN, PBEsol and LAK: a crystal has few channels. In the transmission's longer slab r²SCAN leaves a force of 0.15 eV/Å on a relaxed atom.", "r²SCAN": 90.2, "PBEsol": 80.7, "LAK": 94.4}, {"member": "(60-61) twin boundary, at 163°", "note": "Few or none of the search's random starts led straight to this form, so a lower one may well exist. In r²SCAN, PBEsol and LAK: a crystal has few channels. ", "r²SCAN": 360.0, "PBEsol": 214.0, "LAK": 539.0}], "agreement": {"margin": 0.02, "all methods": {"on_each_member's_sign": {"agree": 21, "disagree": 0}, "on_each_pair's_order": {"agree": 143, "disagree": 66, "too_close_to_tell": 1}}, "PBEsol against r²SCAN": {"on_each_member's_sign": {"agree": 21, "disagree": 0}, "on_each_pair's_order": {"agree": 167, "disagree": 42, "too_close_to_tell": 1}, "mean_difference": -27.8, "mean_absolute_difference_as_percent_of_the_mean_size": 29.3, "mean_absolute_difference_in_changes_between_members_as_percent_of_their_mean_size": 59.2}, "LAK against r²SCAN": {"on_each_member's_sign": {"agree": 20, "disagree": 0}, "on_each_pair's_order": {"agree": 160, "disagree": 29, "too_close_to_tell": 1}, "mean_difference": 33.2, "mean_absolute_difference_as_percent_of_the_mean_size": 28.0, "mean_absolute_difference_in_changes_between_members_as_percent_of_their_mean_size": 54.8}, "PBEsol+SOC against r²SCAN": {"on_each_member's_sign": {"agree": 6, "disagree": 0}, "on_each_pair's_order": {"agree": 13, "disagree": 2}, "mean_difference": 117.0, "mean_absolute_difference_as_percent_of_the_mean_size": 126.0, "mean_absolute_difference_in_changes_between_members_as_percent_of_their_mean_size": 258.6}}}]}